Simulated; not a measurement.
{"formula": "HfAl3", "space_group": "Pm-3m", "property": "optical response and colour of a metal", "method": {"name": "r²SCAN", "program": "dft", "known_error": "In our tests on 21 metals, its reflectance near 633 nm missed the measured one by 4 percentage points in the median, but by 19 to 28 in copper, TiN and AuAl₂, and in an earlier test by 38 in VN."}, "notes": ["The spectrum is that of independent particles, without local fields or spin–orbit coupling. The free electrons' damping isn't calculated, but taken as 0.1 eV. The transitions between bands are smeared by 0.1 eV, and their lifetimes, which would smooth peaks and dips, are left out.", "A reflectance is a flat surface's at normal incidence, and the colour is that of its mirror reflection in daylight. They and ε are means over polarisations. The film is free-standing and has that mean ε, and the sunlight is AM1.5G. The sphere is far smaller than the wavelength, and a value for a range is a mean over photon energy. The dip is the lowest clear local minimum from 390 to 750 nm, and its place is only rough.", "The lowest plasmon is taken as the first energy at which ε₁ rises through zero with an ε₂ under 2, or under 5 if that zero is sharp. The strongest peak of energy loss can lie far higher. Over 8 eV ε₁ often grazes zero, so the plasmon can be many eV wide, and another zero could have counted. Its energy hasn't been tested against measurement."], "caution": "The crystal's structure or ground state is in some doubt; see the notes after the results.", "values": {"unscreened_plasma_energy_of_free_electrons_eV": 7.3, "lowest_plasmon_eV": 16.62, "interband_onset_eV": null, "reflectance_percent": {"450 nm": 50, "550 nm": 45, "633 nm": 49, "650 nm": 51}, "permittivity_at_633_nm": {"ε1": -2.2, "ε2": 12}, "dip_in_reflectance": {"wavelength_nm": 570, "reflectance_percent": 45}, "interband_ε2": {"0.5 eV": 41, "0.75 eV": 51, "1 eV": 23, "1.25 eV": 16, "1.5 eV": 12, "2 eV": 11, "3 eV": 16, "5 eV": 11}, "plasmonic_quality_−ε1/ε2_at_633_nm": 0.18, "colour_CIELAB": {"L*": 74, "a*": 2, "b*": -4, "C*": 4}, "sunlight_absorbed_by_an_opaque_piece_percent": 34, "daylight_through_a_10_nm_film_percent": 31, "absorption_of_a_small_sphere_in_water_um2_per_um3": {"400 to 700 nm": 16, "700 to 1350 nm": 4.8}, "mean_interband_ε2_from_800_to_2500_nm": 28}, "structure": {"cell": {"a": 4.062}, "sites": [["Hf", "1a", 0, 0, 0], ["Al", "3c", 0, 0.5, 0.5]], "relaxed_in": "r²SCAN", "starting_structure": "a calculated one from the Open Quantum Materials Database"}, "ground_state": {"method": "r²SCAN", "program": "dft", "energy_above_hull_meV_per_atom": 30, "magnetic_order": "none"}, "notes_on_the_results": {"notes": ["The mean ε₁ first rises through zero at 2.08 eV, but with an ε₂ of 12 that is too damped to count as a plasmon. The lowest zero that is sharp, or has little loss, is the plasmon at 16.62 eV.", "Up to 8 eV, the mean ε₂ of the transitions between bands has a local peak of 19 at 3.6 eV. It is already over 1 at 0.3 eV, the lowest energy that is looked at, so no onset is given. A clear window, in which it stays under 1 just above the plasmon, is looked for only where the plasmon lies under 5 eV.", "Between 0.5 and 5 eV, a small sphere of it in water absorbs with its most prominent peak at 1.88 eV, where its cross-section for each volume is 18 μm² per μm³ and ε is −3.9 + 11i. By 5 eV that cross-section has risen further, to 47. The sphere's plasmon needs ε₁ near −3.5 and a small ε₂.", "The remaining notes are on the crystal's structure and ground state.", "The crystal lies 30 meV per atom above another structure of this formula, one from the Materials Project in space group I4/mmm."]}, "run_times": {"this_property": ["r²SCAN single point with independent-particle optics (4 atoms, 864 k-points, 26 empty bands): 45 s on 4 vCPUs (AMD EPYC)."]}}